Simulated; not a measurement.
{"formula": "NiIrP", "space_group": "F-43m", "property": "Mössbauer parameters", "of": {"nucleus": "193Ir"}, "method": {"name": "r²SCAN", "program": "dft", "known_error": "In our tests its isomer shifts missed 7 measured ones by 0.12 mm/s on average, of a range of 2.5, but none was in an alloy."}, "notes": ["The parameters are for atoms at rest. They are calculated with harder PAW data than usual. Velocities are for the γ ray of 73 keV.", "The isomer shift is against Ir metal, from the density at the nucleus by a straight line that is fitted to the measured shifts of 7 sites. So few sites make the known error itself unsure, and five of them are complex ions, which we calculated in salts of our own choice.", "The values leave out spin–orbit coupling."], "structure": {"cell": {"a": 5.387}, "sites": [["Ni", "4a", 0, 0, 0], ["Ir", "4b", 0.5, 0.5, 0.5], ["P", "4c", 0.25, 0.25, 0.25]], "relaxed_in": "r²SCAN", "starting_structure": "a calculated one from the Alexandria database"}, "values": {"sites": {"Ir": {"isomer_shift_mm_per_s": -0.15, "quadrupole_splitting_mm_per_s": 0}}}, "ground_state": {"method": "r²SCAN", "program": "dft", "energy_above_hull_meV_per_atom": 0, "magnetic_order": "none"}, "notes_on_the_results": {"notes": ["By Löwdin's projections, Ir's d orbitals hold 8.15 electrons. These counts move charge from anions to cations, so they compare only between sites with like neighbours, and to about 0.03 electron."]}, "run_times": {"this_property": ["r²SCAN single point with electric field gradients, 2 runs (3 atoms, 800 eV cutoff): 44 s (22×22×22 k-mesh) and 91 s (29×29×29 k-mesh) on 4 vCPUs (AMD EPYC).", "r²SCAN single point (3 atoms, 5,488 k-points): 11 s on 4 vCPUs (AMD EPYC).", "Together these used 9.7 vCPU-minutes."]}}